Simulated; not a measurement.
{"formula": "Ba6Pt2S", "space_group": "R-3", "property": "band gap", "method": {"name": "HSE06, without phonons or spin–orbit coupling", "program": "dft", "known_error": "In our tests HSE06 closed several narrow gaps, of up to 0.3 eV, and an optical one of 0.75 eV. A zero can also be false where the real crystal has a lower symmetry."}, "notes": ["The calculation keeps the crystal's symmetry, so it could miss a gap that needs orbitals or charges to order, or atoms to pair."], "values": {"band_gap_eV": 0.0, "band_gap_with_spin_orbit_eV": null}, "structure": {"cell": {"a": 7.92, "c": 23.165}, "sites": [["Ba", "18f", 0.012, 0.3133, 0.9116], ["Pt", "6c", 0, 0, 0.1745], ["S", "3a", 0, 0, 0]], "relaxed_in": "r²SCAN", "starting_structure": "a calculated one from the Alexandria database"}, "ground_state": {"method": "r²SCAN", "program": "dft", "energy_above_hull_meV_per_atom": 94, "band_gap_eV": 0.0, "band_gap_with_spin_orbit_eV": 0.0, "magnetic_order": "none"}, "notes_on_the_results": {"notes": ["HSE06 with spin–orbit coupling wasn't run, since so plain a metal would have no gap with it either."]}, "run_times": {"this_property": ["HSE06 single point with band energies (9 atoms, 50 k-points, bands at 4 k-points): 27 s on 16 vCPUs (AMD EPYC).", "HSE06 single point (9 atoms, 50 k-points): 11 s on 16 vCPUs (AMD EPYC).", "Together these used 10 vCPU-minutes."]}}